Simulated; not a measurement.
{"property": "how strain changes a point defect's energies", "host": "zinc-blende CdTe", "formula": "CdTe", "defect": "Sc on a site of Cd", "symbol": "Sc_Cd", "method": "Plane-wave PAW DFT, in a supercell of 256 sites with one k-point away from Γ, Gaussian smearing of 0.01 eV and no symmetry, at 0 K and without vibrations, dispersion or spin–orbit coupling. Each charge starts from its own lowest site, structure and spin, which a search of many sites, rebonded shapes and random moves had found in r²SCAN and HSE06, without strain. HSE06 relaxed the atoms to 0.005 eV/Å without strain, and to 0.01 at each strain of the series. DD-r²SCAN and r²SCAN each moved the atoms again, without strain. Each method has its own lattice and elastic constants, and its cutoff's middle is 390 eV in HSE06, 450 eV in DD-r²SCAN and 450 eV in r²SCAN. DD-r²SCAN is a dielectric-dependent global hybrid on r²SCAN, whose 13.3% of exact exchange is the inverse of r²SCAN's optical permittivity. Each relaxed cell was searched for lower electronic states. A strained one starts from the unstrained structure and magnetic order, so another form may come lower under strain. Dipoles come from the stress less the perfect supercell's, averaged over the defect's own symmetry. Charged formation energies have Kumagai and Oba's correction, with r²SCAN's static permittivity and its slope in the strain. Their dipoles take the band edge's own slope, in place of the program's estimated offset.", "known_error": "Against measurements, and as a share of their mean size, HSE06 missed the volumes of 12 dopants in Si, Ge, GaAs and diamond by 20% on average, the pressure shifts of 16 levels in Si, Ge, GaAs and InP by 19%, and the traceless dipoles of 6 defects in Si and diamond by 26%, with every clear sign right. Most of those levels' shifts are largely the band's own. No other host was checked, and so no oxide or nitride.", "definitions": "Strain and stress are positive in tension. The conventional cell's a lies along x and its b in the plane of x and y, and tensors are listed as xx, yy, zz, yz, xz and xy. The elastic dipole is minus the formation energy's slope in the strain, with the atoms' chemical potentials fixed. The relaxation volume is that energy's slope in the pressure, where 1 Å³ is 6.24 meV/GPa. It's the crystal's change of volume at a fixed number of sites. An atom's listed neighbours are only its nearest, and may leave out bonds that are over about a tenth longer. A charged defect's values depend on where its electrons go, and have the Fermi level tied to the valence band's top unless they name the conduction band. Where a strain splits either edge, dipoles and slopes take its mean, while the series takes the highest valence state and the lowest conduction one. Under biaxial strain the crystal is a film on the named plane with a free face, and under uniaxial stress a bar along the named direction with free sides, both by linear elasticity.", "notes": [], "host_crystal": {"space_group": "F-43m", "a_b_c_Å": {"HSE06": [6.564, 6.564, 6.564], "DD-r²SCAN": [6.542, 6.542, 6.542], "r²SCAN": [6.557, 6.557, 6.557]}, "volume_per_atom_Å3": {"HSE06": 35.35, "DD-r²SCAN": 34.99, "r²SCAN": 35.25}, "bulk_modulus_GPa": {"HSE06": 40, "DD-r²SCAN": 42, "r²SCAN": 40}, "elastic_constants_in_HSE06_GPa": {"C11": 52, "C12": 33, "C44": 20}, "band_gap_eV": {"HSE06": 1.5, "DD-r²SCAN": 1.83, "r²SCAN": 1.17}, "gap_under_pressure_meV_per_GPa": {"HSE06": 86.0, "DD-r²SCAN": 83.7, "r²SCAN": 79.7}, "dipole_to_add_per_unit_charge_for_the_conduction_band_in_HSE06_eV": [3.4, 3.4, 3.4, 0.0, 0.0, 0.0]}, "states": [{"charge": 1, "net_spin_μB": 0, "structure_in_HSE06": {"point_group_within_0.04_Å": "-43m", "in_words": "One Sc has 4 Te at 2.81 Å, and lies on a site of Cd, which in the perfect crystal has 4 neighbours at a mean 2.84 Å.", "nearest_atoms_Å": ["Sc 0.00 0.00 0.00", "Te -1.62 -1.62 -1.62", "Te 1.62 1.62 -1.62", "Te 1.62 -1.62 1.62", "Te -1.62 1.62 1.62"]}, "Bader_charges_and_volumes_in_HSE06": "Sc +1.75 e and 14.0 Å³; the perfect host's Cd +0.63 e and 24.9 Å³; the perfect host's Te -0.63 e and 45.7 Å³", "elastic_dipole_eV": {"HSE06": [1.7, 1.7, 1.7, 0.0, 0.0, 0.0], "DD-r²SCAN": [1.9, 1.9, 1.9, 0.0, 0.0, 0.0], "r²SCAN": [1.8, 1.8, 1.8, 0.0, 0.0, 0.0]}, "relaxation_volume_Å3": {"HSE06": 7.0, "DD-r²SCAN": 7.3, "r²SCAN": 7.0}, "relaxation_volume_with_the_Fermi_level_at_the_conduction_band_Å3": {"HSE06": 20.8, "DD-r²SCAN": 20.7, "r²SCAN": 19.7}, "slopes_of_the_formation_energy": {"meV_per_%_of_biaxial_strain": {"(0 0 1)": {"HSE06": -12, "DD-r²SCAN": -13, "r²SCAN": -11}}, "meV_per_%_of_strain_under_uniaxial_stress": {"[1 1 0]": {"HSE06": -6, "DD-r²SCAN": -6, "r²SCAN": -6}}}}], "agreement_of_the_methods": "Each of the defect's volumes and slopes has 3 methods. Of the 3 that aren't close to zero, they agree on every sign, and their range is a median 5% of the largest size.", "series_in_HSE06": {"hydrostatic_pressure": {"volume_change_%": [-1.5, 0.0, 1.5], "pressure_GPa": [0.61, 0.0, -0.57], "band_gap_eV": [1.552, 1.501, 1.45], "charge_+1": {"change_in_formation_energy_meV": [27, 0, -26], "the_same_at_the_conduction_band_meV": [78, 0, -76], "mean_distance_from_Sc_to_its_4_nearest_Te_Å": [2.798, 2.809, 2.82]}}, "biaxial_strain_on_(0 0 1)": {"strain_%": [-2.0, -1.0, 0.0, 1.0, 2.0], "stress_GPa": [-0.88, -0.43, 0.0, 0.41, 0.79], "volume_change_per_unit_strain": 0.7, "band_gap_eV": [1.487, 1.497, 1.501, 1.427, 1.356], "rise_of_the_valence_top_beyond_its_mean_slope_meV": [56, 27, 0, 48, 92], "what_spin–orbit_coupling_would_add_to_that_rise_meV": [2, 1, 0, -23, -43], "charge_+1": {"change_in_formation_energy_meV": [74, 37, 0, 35, 63], "the_same_at_the_conduction_band_meV": [61, 34, 0, -39, -82], "mean_distance_from_Sc_to_its_4_nearest_Te_Å": [2.8, 2.805, 2.809, 2.814, 2.82]}}, "uniaxial_stress_along_[1 1 0]": {"strain_%": [-1.0, 0.0, 1.0], "stress_GPa": [-0.42, 0.0, 0.41], "volume_change_per_unit_strain": 0.35, "band_gap_eV": [1.472, 1.501, 1.464], "rise_of_the_valence_top_beyond_its_mean_slope_meV": [40, 0, 24], "what_spin–orbit_coupling_would_add_to_that_rise_meV": [-18, 0, -5], "charge_+1": {"change_in_formation_energy_meV": [45, 0, 17], "the_same_at_the_conduction_band_meV": [16, 0, -20], "mean_distance_from_Sc_to_its_4_nearest_Te_Å": [2.807, 2.809, 2.812]}}}, "run_times": ["HSE06 relaxation and search for lower states of the perfect supercell, in the DFT code (256 atoms): 171 s on one H100.", "HSE06 relaxation and search for lower states, in the DFT code (256 atoms): 175 s on one H100.", "HSE06 relaxations and searches for lower states under strain of the perfect supercell, in the DFT code, 3 runs (256 atoms): 313 to 651 s each on one H100.", "HSE06 relaxations and searches for lower states under strain, in the DFT code (256 atoms): 1,330 s on one H100.", "DD-r²SCAN relaxation and search for lower states of the perfect supercell, in the DFT code (256 atoms): 246 s on one H100.", "DD-r²SCAN relaxation and search for lower states, in the DFT code (256 atoms): 262 s on one H100.", "r²SCAN relaxation and search for lower states of the perfect supercell, in the DFT code (256 atoms): 874 s on 32 vCPUs (Intel Xeon).", "r²SCAN relaxation and search for lower states, in the DFT code (256 atoms): 1,183 s on 32 vCPUs (AMD EPYC 9755)."]}